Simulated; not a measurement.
{"formula": "Y2Ni3B6", "space_group": "Cmmm", "property": "Bader charges", "method": {"name": "r²SCAN, with Bader's analysis of the density", "program": "our DFT code", "known_error": "In our tests on over 100 crystals, our DFT code's and VASP's mean charges of an element differed by 0.01 e in the median, and by about 0.3 e at most, in perchlorates, where our DFT code's match a calculation with all the electrons."}, "notes": ["Sites are numbered by element in the order of the structure's list, and are given only where an element's atoms differ by 0.05 e or more.", "A Bader charge is not an oxidation state: in a salt it's usually smaller, and in an alloy it also counts how the atoms share the space.", "Our own script averages the atoms' charges, and gives any maximum of the density on a bond between two like atoms of a non-metal or metalloid to those atoms.", "Electrons between the atoms, as in an electride, count as an atom's unless the density has a maximum there."], "caution": "The crystal's structure or ground state is in some doubt; see the notes after the results.", "values": {"mean_charges_e": {"Y": 1.81, "Ni": -0.15, "B": -0.53}, "charges_of_unlike_sites_e": {"B1": -0.48, "B2": -0.56}, "mean_basin_volumes_Å3": {"Y": 12.7, "Ni": 11.5, "B": 9.2}}, "structure": {"cell": {"a": 7.707, "b": 8.642, "c": 3.46}, "sites": [["Y", "4i", 0, 0.2245, 0], ["Ni", "2c", 0.5, 0, 0.5], ["Ni", "4g", 0.2738, 0, 0], ["B", "4h", 0.1134, 0, 0.5], ["B", "8q", 0.2345, 0.351, 0.5]], "relaxed_in": "r²SCAN", "starting_structure": "a calculated one, made by putting other elements into a structure from the Materials Project or the Crystallography Open Database and relaxing it with the learned potential PET-OMat"}, "ground_state": {"method": "r²SCAN", "program": "our DFT code", "energy_above_hull_meV_per_atom": 8, "magnetic_order": "ferromagnetic"}, "notes_on_the_results": {"notes": ["The remaining notes are on the crystal's structure and ground state.", "DFT often gives a metal weak moments that the real one lacks, so this one's may not be real."]}, "run_times": {"this_property": ["Our DFT code, r²SCAN single point with Bader charges (11 atoms, 768 k-points, spin-polarised): 41 s on 16 vCPUs (AMD EPYC)."]}}